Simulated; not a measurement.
{"formula": "LaAlTe2", "space_group": "Pm", "property": "Seebeck coefficient against doping and temperature", "of": {"carriers": "holes"}, "method": {"name": "Boltzmann equation at a constant relaxation time, on HSE06's bands with spin–orbit coupling, as our own script fitted them to its levels and r²SCAN's", "program": "The DFT code and BoltzTraP2 26.3.1", "known_error": "In our tests on 16 doped crystals with gaps under 1 eV in r²SCAN, it missed 66 measured coefficients by 20 μV/K in the median, and nine in ten by under 70."}, "notes": ["BoltzTraP2 interpolated the bands from 631 k-points that symmetry leaves distinct, and misses further points near the edges by about 1 meV.", "The undoped values hang on the gap, and the coefficient above all on the assumption that electrons and holes have the same relaxation time. At 300 and 600 K they hold only for a perfect crystal, since a real one's defects can outnumber so few carriers. At 300 K the coefficient can be tens of μV/K off, since the sums count no state over 18 kT from the Fermi level.", "Each mass is that of one parabolic band with as many holes and the same conductivity or Seebeck coefficient. Those are of the holes alone, and count the undoped crystal's own among them.", "The values without an axis are for grains of all orientations side by side. In so low a symmetry the axes are the conductivity's principal ones, which are found anew at each doping and temperature.", "While one sign of carrier conducts, the coefficient depends on how the relaxation time changes with energy, and not on its length. The second set of values has scattering in proportion to the density of states, which in doped crystals missed measurements by more, nearly always falling short, and sometimes had the wrong sign.", "Doping only moves the Fermi level in the static crystal's bands, which is crude at 10²¹ per cm³. Phonon drag and polarons are left out, and whether the crystal can be so doped or so heated isn't calculated.", "The remaining notes are on the crystal's structure and ground state.", "Without spin–orbit coupling, a narrow gap in r²SCAN+rVV10 of a compound of Sb, Te, Hg or Tl can be too wide as well as too narrow."], "caution": "Some of these results are doubtful; see the notes after them.", "values": {"net_doping_per_cm3": [1e+18, 1e+19, 1e+20, 1e+21], "seebeck_coefficient_microvolt_per_K": {"300 K": [290, 130, 56, null], "600 K": [413, 236, 108, null], "900 K": [246, 306, 161, null]}, "seebeck_coefficient_with_scattering_by_density_of_states_microvolt_per_K": {"300 K": [223, 64, 23, null], "600 K": [319, 138, 33, null], "900 K": [296, 198, 56, null]}, "seebeck_coefficient_by_axis_microvolt_per_K": {"best conducting": {"300 K": [293, 134, 58, null], "600 K": [421, 242, 108, null], "900 K": [356, 311, 155, null]}, "second": {"300 K": [287, 126, 55, null], "600 K": [401, 231, 112, null], "900 K": [48, 300, 173, null]}, "third": {"300 K": [284, 118, 51, null], "600 K": [389, 215, 110, null], "900 K": [169, 290, 171, null]}}, "conductivity_over_relaxation_time_1e18_per_ohm_m_s": {"300 K": [0.16, 1.4, 11, null], "600 K": [0.13, 1.2, 10, null], "900 K": [0.23, 1.1, 8.9, null]}, "conductivity_over_relaxation_time_by_axis_1e18_per_ohm_m_s": {"best conducting": {"300 K": [0.29, 2.7, 23, null], "600 K": [0.26, 2.5, 21, null], "900 K": [0.41, 2.2, 18, null]}, "second": {"300 K": [0.11, 0.95, 6.7, null], "600 K": [0.088, 0.82, 6.3, null], "900 K": [0.19, 0.71, 5.8, null]}, "third": {"300 K": [0.067, 0.58, 3.1, null], "600 K": [0.051, 0.46, 3.0, null], "900 K": [0.091, 0.38, 2.9, null]}}, "undoped_seebeck_coefficient_microvolt_per_K": {"300 K": 357, "600 K": 162, "900 K": 93}, "undoped_seebeck_coefficient_with_scattering_by_density_of_states_microvolt_per_K": {"300 K": 847, "600 K": 418, "900 K": 274}, "undoped_seebeck_coefficient_by_axis_microvolt_per_K": {"best conducting": {"300 K": 688, "600 K": 387, "900 K": 275}, "second": {"300 K": -134, "600 K": -164, "900 K": -164}, "third": {"300 K": 284, "600 K": 91, "900 K": 18}}, "undoped_conductivity_over_relaxation_time_1e18_per_ohm_m_s": {"300 K": 2.4e-05, "600 K": 0.016, "900 K": 0.19}, "undoped_conductivity_over_relaxation_time_by_axis_1e18_per_ohm_m_s": {"best conducting": {"300 K": 3.7e-05, "600 K": 0.025, "900 K": 0.3}, "second": {"300 K": 2.3e-05, "600 K": 0.016, "900 K": 0.19}, "third": {"300 K": 1.1e-05, "600 K": 0.0069, "900 K": 0.079}}, "undoped_carriers_of_each_sign_per_cm3": {"300 K": 100000000000000.0, "600 K": 7.9e+16, "900 K": 1.1e+18}, "fermi_level_below_the_valence_band_top_eV": {"300 K": [-0.02, 0.07, 0.24, null], "600 K": [-0.11, 0.03, 0.22, null], "900 K": [-0.19, -0.05, 0.18, null]}, "conductivity_mass_in_electron_masses": {"300 K": [0.18, 0.2, 0.26, null], "600 K": [0.22, 0.23, 0.28, null], "900 K": [0.26, 0.27, 0.32, null]}, "seebeck_mass_in_electron_masses": {"300 K": [0.2, 0.23, 0.41, null], "600 K": [0.28, 0.3, 0.43, null], "900 K": [0.36, 0.38, 0.49, null]}, "highest_power_factor_over_relaxation_time_1e10_W_per_m_K2_s": {"300 K": 4.4, "600 K": 18, "900 K": 37}, "doping_at_that_power_factor_per_cm3": {"300 K": 7e+20, "600 K": 7e+20, "900 K": 9e+20}, "seebeck_coefficient_at_that_power_factor_microvolt_per_K": {"300 K": 33, "600 K": 64, "900 K": 90}, "with_a_coefficient_of_at_least_100_microvolt_per_K": {"highest_power_factor_over_relaxation_time_1e10_W_per_m_K2_s": {"300 K": 2.8, "600 K": 12, "900 K": 33}, "doping_at_that_power_factor_per_cm3": {"300 K": 2e+19, "600 K": 1e+20, "900 K": 5e+20}, "seebeck_coefficient_at_that_power_factor_microvolt_per_K": {"300 K": 100, "600 K": 107, "900 K": 100}}, "gap_of_these_bands_eV": 0.56}, "structure": {"cell": {"a": 4.488, "b": 4.405, "c": 6.33, "beta": 110.51}, "sites": [["La", "1a", 0, 0, 0], ["Al", "1b", 0.3173, 0.5, 0.399], ["Te", "1a", 0.7184, 0, 0.4174], ["Te", "1b", 0.4232, 0.5, 0.8425]], "relaxed_in": "r²SCAN+rVV10", "starting_structure": "a calculated one from the Alexandria database"}, "ground_state": {"method": "r²SCAN+rVV10", "program": "dft", "energy_above_hull_meV_per_atom": 54, "magnetic_order": "none"}, "notes_on_the_results": {"notes": ["The bands are r²SCAN's, corrected by a fit to HSE06's own levels at 71 k-points. Near the edges the fit misses a point that is left out of it by about 7 meV, on average.", "The bands have a gap of 0.56 eV, against a gap of 0.48 eV in r²SCAN with spin–orbit coupling. HSE06 places f bands only roughly, so these results would be unreliable if the narrow f bands of La lay near a band edge, which this calculation doesn't tell.", "Within 0.3 eV of their top, the valence bands have maxima at a point near k = (0.45, 0, −0.28) (2 valleys, in one spin–orbit branch) and at a point near k = (0.46, 0, −0.33) (2 valleys, in one spin–orbit branch, 0.16 eV lower). Here k is in the reciprocal axes of the conventional cell. Valleys with a barrier of under 15 meV between them count as one. Where the coupling parts the spins, a valley that is named for a point may lie beside it.", "The undoped crystal's own electrons and holes change the coefficient by 10 μV/K or more up to 10¹⁸ per cm³ at 900 K, and the second set's often at heavier doping and lower temperature too. Those values hang on the gap, and on giving electrons and holes the same relaxation time.", "A null Seebeck coefficient at one doping is where the Fermi level would lie over 0.5 eV beyond the gap, which wasn't calculated.", "The highest power factor is sought among the dopings of 10¹⁷ to 10²¹ per cm³ that give the coefficient the carriers' own sign, and leave the Fermi level within 0.5 eV of the gap. At 300, 600 and 900 K it is still rising at one of those limits. At 300, 600 and 900 K its coefficient is under 100 μV/K in size, so the carriers' own conduction of heat would leave a poor thermoelectric."]}, "run_times": {"this_property": ["r²SCAN single point, 2 runs (4 atoms): 10 s (72 k-points) and 17 s (350 k-points) on 4 vCPUs (AMD EPYC).", "r²SCAN single point with band energies, 3 runs (4 atoms, 200 k-points): from 15 s (bands at 10 k-points) to 32 s (bands at 306 k-points) on 4 vCPUs (AMD EPYC), summing to 63 s.", "r²SCAN+SOC single point with band energies, 6 runs (4 atoms, 160 k-points): from 12 s (bands at 28 k-points) to 28 s (bands at 130 k-points) on 16 vCPUs (Intel Xeon), summing to 2.0 min.", "r²SCAN+SOC single point with band energies, 2 runs (4 atoms, 160 k-points): 38 s (bands at 15 k-points) and 38 s (bands at 11 k-points) on 4 vCPUs (Intel Xeon).", "Gaussian-process model of a hybrid's correction to the bands, 3 runs: 2 to 3 s each on 4 vCPUs (AMD EPYC), summing to 8 s.", "HSE06+SOC single point with band energies, 2 runs (4 atoms, 80 k-points, light settings): 82 s (bands at 24 k-points) and 2.5 min (bands at 19 k-points) on 16 vCPUs (Intel Xeon).", "BoltzTraP2, band interpolation and Boltzmann transport (4 atoms, 6 bands, 631 irreducible k-points): 9 s on 4 vCPUs (AMD EPYC).", "BoltzTraP2, band interpolation and search for valleys (4 atoms, 6 bands, 631 irreducible k-points): 7 s on 4 vCPUs (AMD EPYC).", "Together these used 1.8 vCPU-hours."]}}